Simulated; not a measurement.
{"formula": "AuInGa", "space_group": "P4/nmm", "property": "plasma frequency and Fermi velocity", "method": {"name": "r²SCAN", "program": "The DFT code and BoltzTraP2 26.3.1", "known_error": "In our tests on 28 metals, its plasma frequencies missed the measured ones by 13% in the median and were mostly too high, most of all in the magnets Fe and FeSn, at 1.7 and 2.6 times the measured."}, "notes": ["BoltzTraP2 interpolated the bands from 990 irreducible k-points. The sums over the Fermi surface are at 300 K, without spin–orbit coupling. The plasma frequency is Drude's, unscreened. All electrons are taken to have one mean free path λ, which isn't calculated. Correlations that make electrons heavier are left out."], "structure": {"origin_choice": 2, "cell": {"a": 4.495, "c": 6.321}, "sites": [["Au", "2c", 0.25, 0.25, 0.2761], ["In", "2a", 0.75, 0.25, 0], ["Ga", "2b", 0.75, 0.25, 0.5]], "relaxed_in": "r²SCAN", "starting_structure": "a calculated one from the Open Quantum Materials Database"}, "values": {"plasma_frequency_eV": 7.23, "rms_fermi_velocity_1e5_m_per_s": 12.2, "resistivity_times_mean_free_path_1e-16_ohm_m2": 11.8, "lowest_plasma_frequency_eV": 7.1, "highest_plasma_frequency_eV": 7.3, "resistivity_times_mean_free_path_along_best_axis_1e-16_ohm_m2": 11.7, "resistivity_times_mean_free_path_along_worst_axis_1e-16_ohm_m2": 12.2}, "ground_state": {"method": "r²SCAN", "program": "dft", "energy_above_hull_meV_per_atom": 16, "magnetic_order": "none"}, "notes_on_the_results": {"notes": ["The plasma frequency is 7.30 eV in the ab plane and 7.10 along c, with a root mean square of 7.23. On their own k-mesh, these sums have 0.29 states per eV and atom at the Fermi level.", "The resistivity times λ is 11.7 × 10⁻¹⁶ Ω m² in the ab plane and 12.2 along c, with a harmonic mean of 11.8."]}, "run_times": {"this_property": ["r²SCAN single point with band energies, 2 runs (6 atoms, 360 k-points): 14 s (bands at 72 k-points) and 15 s (bands at 168 k-points) on 4 vCPUs (AMD EPYC).", "r²SCAN single point with band energies, 5 runs (6 atoms, 360 k-points): from 8 s (bands at 320 k-points) to 14 s (bands at 990 k-points) on 16 vCPUs (AMD EPYC), summing to 49 s.", "BoltzTraP2, band interpolation and Boltzmann transport, 4 runs (6 atoms, 6 bands): from 10 s (390 irreducible k-points) to 15 s (990 irreducible k-points) on 4 vCPUs (AMD EPYC), summing to 50 s.", "Together these used 18 vCPU-minutes."]}}